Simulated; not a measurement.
{"formula": "AgIn3P2Te2", "space_group": "P-4m2", "property": "point defect", "of": {"defect": "P vacancy"}, "method": {"name": "HSE06 supercell at one k-point, with the atoms held where r²SCAN+rVV10 left them after a search in PBEsol, and corrected for its size", "program": "VASP 6.6.1, with our DFT code for the band gap and the permittivities, and pydefect 0.10.1 for the correction", "known_error": "Seven anion vacancies' levels were 0.5 eV from measured ones on average."}, "notes": ["The remaining notes are on the crystal's structure and ground state.", "The ground state's two gaps alone don't show whether spin–orbit coupling has inverted the bands.", "r²SCAN+rVV10 puts Cu's and Ag's filled d levels too high, so such a compound's gap is typically 0.6 to 1.1 eV too narrow, and can close.", "With spin–orbit coupling a gap in r²SCAN+rVV10 is usually too narrow, unless the bands are inverted, so it needn't be nearer the real one than the gap without."], "caution": "Some of these results are doubtful; see the notes after them.", "values": {"host_band_gap_eV": 0.72, "stable_charges": null, "transition_levels": [{"charges": "+1/0", "above_valence_band_eV": null, "below_conduction_band_eV": null}]}, "structure": {"cell": {"a": 4.301, "c": 12.629}, "sites": [["Ag", "1a", 0, 0, 0], ["In", "1d", 0, 0, 0.5], ["In", "2f", 0.5, 0.5, 0.2755], ["P", "2g", 0, 0.5, 0.3877], ["Te", "2g", 0, 0.5, 0.8642]], "relaxed_in": "r²SCAN+rVV10", "starting_structure": "a calculated one, made by putting other elements into a structure from the Materials Project or the Crystallography Open Database and relaxing it with the learned potential PET-OMat"}, "ground_state": {"method": "r²SCAN+rVV10", "program": "our DFT code", "energy_above_hull_meV_per_atom": 25, "magnetic_order": "none"}, "notes_on_the_results": {"notes": ["Charges from +3 to +1 were calculated, in a supercell of 48 atoms whose images lie 9.6 Å apart. There, at one mean-value k-point, away from Γ, VASP relaxed six defect structures with PBEsol, and then, with r²SCAN+rVV10, the best at each charge that the defect held. A relaxation stops, often at its first step in the second functional, once it is predicted to gain under 4 meV more in the first or 8 meV in the second, and that gain is counted. One that runs out of steps may have up to 50 meV left. The size correction (after Kumagai and Oba) uses a static permittivity of 11.1 to 11.6 by axis, from our DFT code's perturbation theory with r²SCAN. That functional gives this crystal a direct gap of only 0.35 eV, so the permittivity is a rough one, from a coarse k-mesh that avoids the points of high symmetry.", "VASP then ran HSE06 on one of the defect's structures and on the perfect cell, with the atoms held. Those are the states that were stable in r²SCAN or might become so, and the hybrid hasn't tested any other charge. The valence-band top is the perfect cell's highest level, moved by r²SCAN's step from its k-point to the true top, and the gap of 0.7 eV is HSE06's by our DFT code. These values leave out spin–orbit coupling, which narrows the ground state's gap by 0.12 eV.", "The study in r²SCAN has these doubts. A separate search, for the crystal's doping limits, found this defect lower, with a formation energy at the valence-band top of 3.21 eV at a charge of −1 and 3.86 eV at −2. So which charges are stable isn't settled, nor is any level or energy that this undercuts. With the Fermi level at the conduction-band bottom, Te on P's site and a distant vacancy of Te together cost 0.8 eV less, so there this vacancy may turn into such a pair. The hybrid ran only on its structures, so a level beside a charge of +1, 0, −1 and −2 isn't settled here either.", "As the Fermi level rises through the gap, the defect's charge seems to go from +1 to 0. (+1/0) is shallow: no supercell had that charge, and a hydrogen-like model with a calculated band mass of 0.084 free-electron masses binds it by under 0.01 eV. No negative state was found to be stable in the gap.", "Counting from the valence-band top, the study from r²SCAN+rVV10's energies, in the same gap, has (+1/0) shallow, under 0.01 eV from the conduction-band bottom by a hydrogen-like model. Not all of that study's levels are settled.", "At a charge of +1, its 4 nearest In (at first 2.58 Å away) move by up to 0.9 Å outwards and 0.6 Å inwards.", "No run was made at a charge of 0, so a deeper state there isn't ruled out. No run was made at a negative charge, since the search stops where PBEsol shows no level of the defect's own for more electrons, so such a state isn't ruled out."]}, "run_times": {"this_property": ["Our DFT code, r²SCAN single point, 2 runs (8 atoms): 6 s (36 k-points) and 9 s (144 k-points) on 4 vCPUs (AMD EPYC 9R45).", "Our DFT code, r²SCAN single point with band energies, 4 runs (8 atoms): from 10 s (100 k-points, bands at 3 k-points) to 29 s (100 k-points, bands at 78 k-points) on 4 vCPUs (Intel Xeon), summing to 65 s.", "Our DFT code, HSE06 single point with band energies (8 atoms, 147 k-points, bands at 4 k-points): 2.3 min on 16 vCPUs (AMD EPYC).", "Our DFT code, HSE06 single point (8 atoms, 147 k-points): 84 s on 16 vCPUs (Intel Xeon).", "Our DFT code, r²SCAN DFPT permittivity and Born charges with their ground state (8 atoms, 36 k-points): 3.2 min on 4 vCPUs (Intel Xeon 6975P-C).", "Our DFT code, r²SCAN DFPT Γ-point phonons with their ground state (8 atoms, 36 k-points): 26 min on 4 vCPUs (Intel Xeon Platinum 8375C).", "pydefect, finite-size charge corrections, 8 runs: 2 to 3 s each on 4 vCPUs, summing to 17 s.", "Its runs, timed or not, include those on the perfect crystal, and the semilocal search for the defect's structures."]}}